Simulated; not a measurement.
{"formula": "Sr2MgAg2", "space_group": "C2/c", "property": "relaxed structure and formation energy", "method": {"name": "r²SCAN", "program": "dft", "known_error": "On alloys and other crystals with few anions or none in our tests, it missed measured formation enthalpies by 0.05 eV per atom and volumes by 1.5% on average. Its competing phases and elements may have used any of our builds. Put on one zero, their energies agreed within 0.13 meV per atom in nine of ten, but about one magnetic run in fifty ended in another state."}, "notes": ["A learned potential took the relaxation's first steps, and DFT finished it. No distortion of lower symmetry was looked for, except any that an order of spins or orbitals brings, so the crystal may be unstable against one.", "The hull is built from a list of measured and predicted phases of these elements, in the same method. Most of those were relaxed by a learned potential and then loosely by DFT, which in a few left the potential's cell as it was.", "In our tests the cohesive energies of 22 transition metals missed by 0.4 eV per atom on average, and a compound carries its elements' errors in proportion.", "The states at the Fermi level are averaged over about 0.1 eV.", "The formation energy is relative to fcc Sr (ferromagnetic in r²SCAN, unlike the real metal; the moments lower that metal by about 8 meV per Sr atom), hcp Mg and fcc Ag."], "structure": {"cell": {"a": 11.224, "b": 6.306, "c": 8.569, "beta": 103.95}, "sites": [["Sr", "8f", 0.1479, 0.1397, 0.1467], ["Mg", "4e", 0, 0.6268, 0.25], ["Ag", "8f", 0.1375, 0.3589, 0.5028]], "relaxed_in": "r²SCAN", "before_relaxation": {"source": "a calculated one, made by putting other elements into a structure from the Materials Project or the Crystallography Open Database and relaxing it with the learned potential PET-OMat", "space_group": "C2/c", "cell": {"a": 11.411, "b": 6.345, "c": 8.56, "beta": 103.87}, "sites": [["Sr", "8f", 0.1474, 0.1392, 0.1468], ["Mg", "4e", 0, 0.629, 0.25], ["Ag", "8f", 0.1379, 0.3586, 0.5025]]}}, "values": {"formation_energy_eV_per_atom": -0.246, "energy_above_hull_meV_per_atom": 10, "cohesive_energy_eV_per_atom": 2.45, "band_gap_eV": 0.0, "states_at_fermi_level_per_eV_per_atom": 0.54, "unenhanced_sommerfeld_coefficient_mJ_per_K2_per_mol_of_atoms": 1.28, "density_g_per_cm3": 4.69, "volume_Å3_per_atom": 29.43, "magnetic_order": "none", "dimensions_of_bonding": 3, "is_polar": false, "nearest_neighbours_Å": {"Mg–Ag": 2.88, "Sr–Ag": 3.37}, "neighbours": {"Sr": "6 Ag at 3.37 to 3.47 Å, 4 Mg (1 at 3.70, 1 at 3.71 and 2 at 3.84 Å) and 5 Sr (1 at 4.04, 3 at 4.05 and 1 at 4.12 Å)", "Mg": "4 Ag (2 at 2.88 and 2 at 2.91 Å) and 8 Sr (2 at 3.70, 2 at 3.71 and 4 at 3.84 Å) [distorted icosahedron]", "Ag": "2 Mg at 2.88 and 2.91 Å, 1 Ag at 2.89 Å and 6 Sr at 3.37 to 3.47 Å"}, "lowest_mixture_of_other_formulas": [{"formula": "SrMgAg", "space_group": "Pnma", "share_of_atoms": 0.6, "formation_energy_eV_per_atom": -0.234, "structure_is_from": "OQMD"}, {"formula": "SrAg", "space_group": "Pnma", "share_of_atoms": 0.4, "formation_energy_eV_per_atom": -0.289, "structure_is_from": "the Materials Project"}], "energy_above_that_mixture_meV_per_atom": 10}, "notes_on_the_results": {"notes": ["Another structure of this formula, one from Alexandria in space group C2/m, lies 6 meV per atom above the crystal.", "No lower state came from starting with parallel or opposed spins."]}, "run_times": {"relaxation_and_ground_state": ["The learned potential PET-MAD, first guess at the structure, which DFT may not use (10 atoms): 20 s on 4 vCPUs (AMD EPYC).", "r²SCAN single point, 2 runs (10 atoms): 12 s (120 k-points, light settings) and 46 s (30 k-points, spin-polarised) on 4 vCPUs (AMD EPYC).", "r²SCAN single point, 9 runs: from 10 s (10 atoms, 120 k-points, spin-polarised, light settings) to 26 s (20 atoms, 60 k-points, spin-polarised, light settings) on 16 vCPUs (AMD EPYC), summing to 2.5 min.", "r²SCAN relaxation (10 atoms, 144 k-points, 5 steps): 13 s on 16 vCPUs (AMD EPYC).", "r²SCAN single point with band energies (10 atoms, 192 k-points, bands at 234 k-points): 23 s on 16 vCPUs (AMD EPYC).", "Together these used 55 vCPU-minutes."]}}